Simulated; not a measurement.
{"formula": "La2Ni3AgSn4", "space_group": "P-4m2", "property": "orbital make-up of the electronic states", "method": {"name": "r²SCAN, with Löwdin's projections of the states", "program": "our DFT code", "known_error": "In our tests on 61 crystals, our DFT code and VASP agreed within 0.05 eV on a centre and 1 point on a share nine times in ten, but another choice of orbitals often changes a share by 10 to 60% of itself, and typically moves a centre by 0.1 eV, or by 0.3 for an early metal's d and 0.7 for a metal's p."}, "notes": ["Our DFT code projects the states on free atoms' orbitals, made orthogonal by Löwdin's method, and our own script averages over energy, so counts and shares are approximate.", "A shell's centre is the mean energy of the middle 80% of its filled states, over all its element's atoms, and its marks are the means around their 10% and 90% points. Its count includes its share of the bonds, so a formally empty shell has one too.", "Energies are from the Fermi level, and states are counted down to −12 eV, or −17 for La 5d, Sn 5s and Sn 5p. A shell may have gaps between its marks, so its centre is a mean and needn't be a level. Weight in a distant band can pull a mark far out, and the centre too.", "Densities of states are of both spins, and are converged to about 5%, except beside narrow peaks and in dips. Those at the Fermi level are averaged over about 0.1 eV, so beside a steep edge they take in its tail.", "The rest of the states lies in shells that aren't named, such as most elements' outer s, or in no orbital, as between the atoms. Most metals' empty p shells aren't projected on, so their neighbours' counts and shares take in part of that weight.", "The d shell of La is wide enough to take in part of the neighbours' states, so its weight in the filled states and at the Fermi level can be too high.", "The f shell of La is empty in the free atom, so its count is mixed in from other states, and its weight in the filled states and at the Fermi level depends much on the projection.", "These states are calculated without spin–orbit coupling, which would split Sn 5p."], "structure": {"cell": {"a": 4.504, "c": 10.467}, "sites": [["La", "2g", 0, 0.5, 0.2492], ["Ni", "1a", 0, 0, 0], ["Ni", "2g", 0, 0.5, 0.6199], ["Ag", "1b", 0.5, 0.5, 0], ["Sn", "1c", 0.5, 0.5, 0.5], ["Sn", "1d", 0, 0, 0.5], ["Sn", "2g", 0, 0.5, 0.8604]], "relaxed_in": "r²SCAN", "starting_structure": "a calculated one from the Alexandria database"}, "values": {"filled_shells": {"La 5d": {"electrons_per_atom": 2.2, "centre_eV": -2.28, "lower_mark_eV": -7.0, "upper_mark_eV": -0.3}, "La 4f": {"electrons_per_atom": 0.2, "centre_eV": -1.54, "lower_mark_eV": -4.7, "upper_mark_eV": -0.2}, "Ni 3d": {"electrons_per_atom": 8.9, "centre_eV": -1.68, "lower_mark_eV": -2.8, "upper_mark_eV": -0.8}, "Ag 4d": {"electrons_per_atom": 9.7, "centre_eV": -5.4, "lower_mark_eV": -6.0, "upper_mark_eV": -4.3}, "Sn 5s": {"electrons_per_atom": 1.4, "centre_eV": -7.67, "lower_mark_eV": -9.5, "upper_mark_eV": -3.5}, "Sn 5p": {"electrons_per_atom": 2.9, "centre_eV": -2.79, "lower_mark_eV": -5.9, "upper_mark_eV": -0.6}}, "states_at_the_fermi_level_per_eV_per_atom": 0.5, "mean_states_per_eV_per_atom_in_ranges_from_the_fermi_level": {"−1.5 to 0 eV": 1.04, "−0.3 to 0 eV": 0.57, "0 to 0.3 eV": 0.47, "0 to 1.5 eV": 0.39}, "shares_at_the_fermi_level_percent": {"Ni 3d": 34, "Sn 5p": 26, "La 5d": 26, "La 4f": 4, "Sn 5s": 3, "Ag 4d": 1, "the rest": 6}, "states_at_the_fermi_level_per_eV_per_atom_of_its_element": {"La 5d": 0.64, "La 4f": 0.089, "Ni 3d": 0.57, "Ag 4d": 0.067, "Sn 5s": 0.039, "Sn 5p": 0.33}}, "ground_state": {"method": "r²SCAN", "program": "our DFT code", "energy_above_hull_meV_per_atom": 34, "magnetic_order": "none"}, "notes_on_the_results": {"notes": ["Within 1.5 eV of the Fermi level the density of states, per eV and atom and averaged over about 0.1 eV, is highest (2.06) at the lower end of that range. Within 1.5 eV of the Fermi level it is lowest (0.24) at +1.15 eV."]}, "run_times": {"this_property": ["Our DFT code, r²SCAN single point with density of states (10 atoms, 256 k-points, 1,575-point k-mesh for the density of states): 45 s on 16 vCPUs (AMD EPYC)."]}}